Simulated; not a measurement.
{"formula": "RbGd(SeO4)2", "space_group": "C2/m", "property": "electric field gradients and quadrupole couplings", "method": {"name": "r²SCAN", "program": "dft", "known_error": "In our tests on 74 crystals, none a known magnet or with a U, 83 quadrupole couplings lay typically 10% from the measured ones, but small ones can be far off, and in four salts with nearly degenerate d orbitals Fe's Mössbauer splittings were mostly 1.6 to 3 times too large."}, "notes": ["The gradients are for atoms at rest. Vzz is the tensor's principal value of largest size. A coupling is the size of eQVzz/h, for the isotope's tabulated quadrupole moment Q (Stone, IAEA, INDC(NDS)-0833, 2021). A site's number counts its element's sites in the structure's order.", "Spin–orbit coupling is left out, which can move the gradients at and beside Gd. In our tests it moved some heavy elements' by next to nothing, and Bi's in Bi₂Se₃ by over half.", "The gradient at Gd is less sure than the known error says: in our tests on three metals, Gd's was 0.4 to 1.6 times the measured one.", "The gradients are those of the magnetic state, whose order, uneven filling of the orbitals or slight distortion can give a site a gradient or an asymmetry that the structure's symmetry forbids. Where it makes a site's atoms differ, the largest is given. An NQR line leaves out the hyperfine field of that order, which would split it.", "The remaining notes are on the crystal's structure and ground state.", "The gap in r²SCAN is typically 20 to 30% too narrow, by our tests.", "r²SCAN can choose the wrong magnetic order, or give one to a crystal that really has none."], "caution": "The crystal's structure or ground state is in some doubt; see the notes after the results.", "values": {"sites": {"Rb": {"Vzz_1e21_V_per_m2": -3.1, "asymmetry": 0.02, "Vzz_axis": "at 38° to its shortest bond (to O)", "isotope": "87Rb", "quadrupole_coupling_size_MHz": 10.0, "highest_NQR_line_MHz": 5.0}, "Gd": {"Vzz_1e21_V_per_m2": -6.59, "asymmetry": 0.31, "isotope": "155Gd", "quadrupole_coupling_size_MHz": 202, "highest_NQR_line_MHz": 103}, "Se": {"Vzz_1e21_V_per_m2": -5.92, "asymmetry": 0.21}, "O1": {"Vzz_1e21_V_per_m2": 16.7, "asymmetry": 0.05, "isotope": "17O", "quadrupole_coupling_size_MHz": 10.3, "highest_NQR_line_MHz": 3.1}, "O2": {"Vzz_1e21_V_per_m2": 18.2, "asymmetry": 0.03, "isotope": "17O", "quadrupole_coupling_size_MHz": 11.3, "highest_NQR_line_MHz": 3.38}, "O3": {"Vzz_1e21_V_per_m2": 16.6, "asymmetry": 0.02, "isotope": "17O", "quadrupole_coupling_size_MHz": 10.3, "highest_NQR_line_MHz": 3.08}}}, "structure": {"cell": {"a": 9.061, "b": 5.788, "c": 8.591, "beta": 93.74}, "sites": [["Rb", "2a", 0, 0, 0], ["Gd", "2c", 0, 0, 0.5], ["Se", "4i", 0.3725, 0, 0.7185], ["O", "4i", 0.2438, 0, 0.5737], ["O", "4i", 0.3093, 0, 0.8898], ["O", "8j", 0.0239, 0.2685, 0.3051]], "relaxed_in": "r²SCAN", "starting_structure": "a guess, made by putting other elements into another crystal's structure, and relaxing or resizing it with learned potentials"}, "ground_state": {"method": "r²SCAN", "program": "dft", "energy_above_hull_meV_per_atom": 0, "magnetic_order": "ferromagnetic", "kind_of_order_is_decided_in_this_method": false}, "notes_on_the_results": {"notes": ["The remaining notes are on the crystal's structure and ground state.", "Learned potentials relaxed some other structures of this formula and put them higher, and DFT didn't calculate them, so one may still be lower.", "The magnetic order is undecided, since the lowest states are too close to rank with confidence.", "The gap depends on the order: in r²SCAN and on the same k-points, another state, with opposed spins and no net moment, has a gap that is 0.07 eV wider."]}, "run_times": {"this_property": ["r²SCAN single point with electric field gradients (12 atoms, 192 k-points, spin-polarised): 19 s on 16 vCPUs (AMD EPYC)."]}}